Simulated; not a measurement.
{"material": "amorphous Be₂P₂O₇ on 4H-SiC", "family": "amorphous insulators on GaN and silicon carbide", "design": {"channel": "4H-SiC", "host": "P", "guest": "Be", "share": 0.5, "nitrogen": 0}, "what": "one periodic stack of amorphous Be₂P₂O₇ and 4H-SiC(0001), with two interfaces", "formula": "Be20C120H24O82P20Si120", "method": "Quenched from the melt with the learned potential PET-MAD, and partly relaxed in r²SCAN with the channel's inner planes held. The barriers use this stack's line-up, HSE06 edges for the channel, and dielectric-dependent PBE0 edges for the vibrating glass. The channel is two mirrored halves, whose backs are capped with hydrogen and face each other across a gap.", "check_against_measurements": {"summary": "Barriers for holes were compared with 18 photoemission values from three groups, mostly of simple oxides on GaN. A change of insulator within one group's values was 0.63 eV off, against 1.03 eV for predicting no change, but among the metal oxides alone it was hardly better than predicting no change. Barriers for electrons failed the same check (1.6 eV off, no better than no change), and oxynitrides, the interface's own dipole and the other properties are unchecked.", "properties": {"barrier for holes": {"bar": "missed, with an error in a change of 0.63 eV, where 0.5 was allowed and predicting no change gives 1.03", "least_change_taken_as_resolved": "0.65 eV"}}, "failed": {"barrier for electrons": "an error in a change of 1.63 eV, against a bar of 0.50 and 1.60 for predicting no change"}}, "known_limit": "Against 12 measured cases on GaN and SiC, ten of this method's conduction edges were within about 0.8 eV, as often high as low. MgO's was about 3 eV too low, and that of an oxide of Al and Ti 1.5 eV too high. So a change in the barrier for electrons between insulators was no better than predicting none.", "caveats": ["By our own rule, a cell is partly crystallised if its cations' strongest Bragg peak is over half a perfect crystal's. Glassy ones have 0.15 to 0.4 of it, and some lie between.", "The hybrid's gaps of these glasses can miss those of real films by about 2 eV either way. Silica's is 9.9 eV against a measured 8.9 (Afanas'ev and Stesmans, 2000), and MgO's barriers on GaN are 2.3 eV for holes and 0.1 for electrons, against a measured 1.2 and 2.8 (Supardan and colleagues, 2019)."], "quench_ps": 13.8, "partly_crystallised": false, "strongest_bragg_peak_of_the_cations": 0.198, "barriers_ev": {"electrons": 4.396, "holes": 2.092}, "r2scan_gap_at_one_k_point_ev": 0.031, "largest_force_left_ev_angstrom": 0.076, "structure_from_learned_potential": {"lattice_angstrom": [[9.228, 5.328, 0.0], [-9.228, 5.328, 0.0], [0.0, 0.0, 47.554]], "sites_fractional": [["Si", 0.003, 0.5056, 0.5782], ["Si", 0.1661, 0.842, 0.5764], ["Si", 0.9949, 0.0053, 0.5761], ["Si", 0.173, 0.3402, 0.5776], ["Si", 0.3366, 0.6741, 0.5763], ["Si", 0.3348, 0.1698, 0.5772], ["Si", 0.5028, 0.5044, 0.5757], ["Si", 0.6622, 0.8374, 0.5751], ["Si", 0.4994, 0.0023, 0.5766], ["Si", 0.668, 0.3344, 0.5761], ["Si", 0.8261, 0.6672, 0.5766], ["Si", 0.8371, 0.1693, 0.5762], ["C", 0.1665, 0.6727, 0.5637], ["C", 0.3332, 0.0036, 0.5626], ["C", 0.1661, 0.1688, 0.5635], ["C", 0.3368, 0.5052, 0.563], ["C", 0.4986, 0.838, 0.5615], ["C", 0.5017, 0.3364, 0.5629], ["C", 0.6656, 0.67, 0.562], ["C", 0.8319, 0.0035, 0.5617], ["C", 0.6696, 0.1691, 0.5633], ["C", 0.8344, 0.5039, 0.5637], ["C", 0.9948, 0.8356, 0.564], ["C", 0.0031, 0.3383, 0.5639], ["Si", 0.1666, 0.6679, 0.524], ["Si", 0.3332, 0.0003, 0.5236], ["Si", 0.1664, 0.167, 0.5239], ["Si", 0.334, 0.5008, 0.5236], ["Si", 0.4994, 0.8341, 0.523], ["Si", 0.5001, 0.3336, 0.5235], ["Si", 0.6663, 0.6669, 0.523], ["Si", 0.8332, 0.0009, 0.5229], ["Si", 0.6673, 0.1669, 0.5236], ["Si", 0.8336, 0.5007, 0.5239], ["Si", 0.9988, 0.8335, 0.5238], ["Si", 0.0006, 0.3343, 0.5241], ["C", 0.1667, 0.5, 0.5102], ["C", 0.3333, 0.8333, 0.5102], ["C", 0.1667, 1.0, 0.5102], ["C", 0.3333, 0.3333, 0.5102], ["C", 0.5, 0.6667, 0.5102], ["C", 0.5, 0.1667, 0.5102], ["C", 0.6667, 0.5, 0.5102], ["C", 0.8333, 0.8333, 0.5102], ["C", 0.6667, 1.0, 0.5102], ["C", 0.8333, 0.3333, 0.5102], ["C", 0.0, 0.6667, 0.5102], ["C", 0.0, 0.1667, 0.5102], ["Si", 0.1667, 0.5, 0.4704], ["Si", 0.3333, 0.8333, 0.4704], ["Si", 0.1667, 1.0, 0.4704], ["Si", 0.3333, 0.3333, 0.4704], ["Si", 0.5, 0.6667, 0.4704], ["Si", 0.5, 0.1667, 0.4704], ["Si", 0.6667, 0.5, 0.4704], ["Si", 0.8333, 0.8333, 0.4704], ["Si", 0.6667, 1.0, 0.4704], ["Si", 0.8333, 0.3333, 0.4704], ["Si", 0.0, 0.6667, 0.4704], ["Si", 0.0, 0.1667, 0.4704], ["C", 0.1667, 0.6667, 0.4571], ["C", 0.3333, 0.0, 0.4571], ["C", 0.1667, 0.1667, 0.4571], ["C", 0.3333, 0.5, 0.4571], ["C", 0.5, 0.8333, 0.4571], ["C", 0.5, 0.3333, 0.4571], ["C", 0.6667, 0.6667, 0.4571], ["C", 0.8333, 0.0, 0.4571], ["C", 0.6667, 0.1667, 0.4571], ["C", 0.8333, 0.5, 0.4571], ["C", 0.0, 0.8333, 0.4571], ["C", 0.0, 0.3333, 0.4571], ["Si", 0.1667, 0.6667, 0.4174], ["Si", 0.3333, 0.0, 0.4174], ["Si", 0.1667, 0.1667, 0.4174], ["Si", 0.3333, 0.5, 0.4174], ["Si", 0.5, 0.8333, 0.4174], ["Si", 0.5, 0.3333, 0.4174], ["Si", 0.6667, 0.6667, 0.4174], ["Si", 0.8333, 0.0, 0.4174], ["Si", 0.6667, 0.1667, 0.4174], ["Si", 0.8333, 0.5, 0.4174], ["Si", 0.0, 0.8333, 0.4174], ["Si", 0.0, 0.3333, 0.4174], ["C", 1.0, 0.5, 0.4043], ["C", 0.1667, 0.8333, 0.4043], ["C", 0.0, 0.0, 0.4043], ["C", 0.1667, 0.3333, 0.4043], ["C", 0.3333, 0.6667, 0.4043], ["C", 0.3333, 0.1667, 0.4043], ["C", 0.5, 0.5, 0.4043], ["C", 0.6667, 0.8333, 0.4043], ["C", 0.5, 1.0, 0.4043], ["C", 0.6667, 0.3333, 0.4043], ["C", 0.8333, 0.6667, 0.4043], ["C", 0.8333, 0.1667, 0.4043], ["Si", 1.0, 0.5, 0.3645], ["Si", 0.1667, 0.8333, 0.3645], ["Si", 0.0, 0.0, 0.3645], ["Si", 0.1667, 0.3333, 0.3645], ["Si", 0.3333, 0.6667, 0.3645], ["Si", 0.3333, 0.1667, 0.3645], ["Si", 0.5, 0.5, 0.3645], ["Si", 0.6667, 0.8333, 0.3645], ["Si", 0.5, 1.0, 0.3645], ["Si", 0.6667, 0.3333, 0.3645], ["Si", 0.8333, 0.6667, 0.3645], ["Si", 0.8333, 0.1667, 0.3645], ["C", 0.1667, 0.6667, 0.3512], ["C", 0.3333, 0.0, 0.3512], ["C", 0.1667, 0.1667, 0.3512], ["C", 0.3333, 0.5, 0.3512], ["C", 0.5, 0.8333, 0.3512], ["C", 0.5, 0.3333, 0.3512], ["C", 0.6667, 0.6667, 0.3512], ["C", 0.8333, 0.0, 0.3512], ["C", 0.6667, 0.1667, 0.3512], ["C", 0.8333, 0.5, 0.3512], ["C", 0.0, 0.8333, 0.3512], ["C", 0.0, 0.3333, 0.3512], ["H", 0.1667, 0.6667, 0.3287], ["H", 0.3333, 0.0, 0.3287], ["H", 0.1667, 0.1667, 0.3287], ["H", 0.3333, 0.5, 0.3287], ["H", 0.5, 0.8333, 0.3287], ["H", 0.5, 0.3333, 0.3287], ["H", 0.6667, 0.6667, 0.3287], ["H", 0.8333, 0.0, 0.3287], ["H", 0.6667, 0.1667, 0.3287], ["H", 0.8333, 0.5, 0.3287], ["H", 0.0, 0.8333, 0.3287], ["H", 0.0, 0.3333, 0.3287], ["Si", 0.0009, 0.4979, 0.0022], ["Si", 0.1611, 0.8272, 0.0008], ["Si", 0.0045, 0.0005, 0.9984], ["Si", 0.1693, 0.3359, 0.0018], ["Si", 0.3329, 0.6786, 0.9984], ["Si", 0.3329, 0.1632, 0.9982], ["Si", 0.5056, 0.505, 0.0001], ["Si", 0.6692, 0.8313, 0.0006], ["Si", 0.5092, 0.0092, 0.9987], ["Si", 0.6669, 0.332, 0.9993], ["Si", 0.8321, 0.6693, 0.0009], ["Si", 0.841, 0.1696, 0.0026], ["C", 0.1657, 0.6646, 0.0143], ["C", 0.3348, 0.9968, 0.012], ["C", 0.1691, 0.1684, 0.0127], ["C", 0.3369, 0.5073, 0.0112], ["C", 0.5043, 0.8387, 0.0118], ["C", 0.5006, 0.3339, 0.0121], ["C", 0.6676, 0.6674, 0.0151], ["C", 0.8358, 0.9996, 0.0126], ["C", 0.6725, 0.1707, 0.0137], ["C", 0.8336, 0.5008, 0.0121], ["C", 0.9996, 0.834, 0.0135], ["C", 0.0039, 0.335, 0.0157], ["Si", 0.1669, 0.6663, 0.0535], ["Si", 0.3338, 0.9994, 0.0523], ["Si", 0.1671, 0.1666, 0.0526], ["Si", 0.3342, 0.5019, 0.0524], ["Si", 0.5005, 0.8344, 0.0524], ["Si", 0.5, 0.3333, 0.0524], ["Si", 0.6668, 0.6667, 0.0538], ["Si", 0.8338, 0.9995, 0.0529], ["Si", 0.6672, 0.1673, 0.0533], ["Si", 0.8329, 0.5001, 0.0528], ["Si", 0.9999, 0.8337, 0.053], ["Si", 0.0007, 0.3336, 0.0543], ["C", 0.1667, 0.5, 0.0661], ["C", 0.3333, 0.8333, 0.0661], ["C", 0.1667, 1.0, 0.0661], ["C", 0.3333, 0.3333, 0.0661], ["C", 0.5, 0.6667, 0.0661], ["C", 0.5, 0.1667, 0.0661], ["C", 0.6667, 0.5, 0.0661], ["C", 0.8333, 0.8333, 0.0661], ["C", 0.6667, 1.0, 0.0661], ["C", 0.8333, 0.3333, 0.0661], ["C", 0.0, 0.6667, 0.0661], ["C", 0.0, 0.1667, 0.0661], ["Si", 0.1667, 0.5, 0.1059], ["Si", 0.3333, 0.8333, 0.1059], ["Si", 0.1667, 1.0, 0.1059], ["Si", 0.3333, 0.3333, 0.1059], ["Si", 0.5, 0.6667, 0.1059], ["Si", 0.5, 0.1667, 0.1059], ["Si", 0.6667, 0.5, 0.1059], ["Si", 0.8333, 0.8333, 0.1059], ["Si", 0.6667, 1.0, 0.1059], ["Si", 0.8333, 0.3333, 0.1059], ["Si", 0.0, 0.6667, 0.1059], ["Si", 0.0, 0.1667, 0.1059], ["C", 0.1667, 0.6667, 0.1192], ["C", 0.3333, 0.0, 0.1192], ["C", 0.1667, 0.1667, 0.1192], ["C", 0.3333, 0.5, 0.1192], ["C", 0.5, 0.8333, 0.1192], ["C", 0.5, 0.3333, 0.1192], ["C", 0.6667, 0.6667, 0.1192], ["C", 0.8333, 0.0, 0.1192], ["C", 0.6667, 0.1667, 0.1192], ["C", 0.8333, 0.5, 0.1192], ["C", 0.0, 0.8333, 0.1192], ["C", 0.0, 0.3333, 0.1192], ["Si", 0.1667, 0.6667, 0.1589], ["Si", 0.3333, 0.0, 0.1589], ["Si", 0.1667, 0.1667, 0.1589], ["Si", 0.3333, 0.5, 0.1589], ["Si", 0.5, 0.8333, 0.1589], ["Si", 0.5, 0.3333, 0.1589], ["Si", 0.6667, 0.6667, 0.1589], ["Si", 0.8333, 0.0, 0.1589], ["Si", 0.6667, 0.1667, 0.1589], ["Si", 0.8333, 0.5, 0.1589], ["Si", 0.0, 0.8333, 0.1589], ["Si", 0.0, 0.3333, 0.1589], ["C", 1.0, 0.5, 0.172], ["C", 0.1667, 0.8333, 0.172], ["C", 0.0, 0.0, 0.172], ["C", 0.1667, 0.3333, 0.172], ["C", 0.3333, 0.6667, 0.172], ["C", 0.3333, 0.1667, 0.172], ["C", 0.5, 0.5, 0.172], ["C", 0.6667, 0.8333, 0.172], ["C", 0.5, 1.0, 0.172], ["C", 0.6667, 0.3333, 0.172], ["C", 0.8333, 0.6667, 0.172], ["C", 0.8333, 0.1667, 0.172], ["Si", 1.0, 0.5, 0.2118], ["Si", 0.1667, 0.8333, 0.2118], ["Si", 0.0, 0.0, 0.2118], ["Si", 0.1667, 0.3333, 0.2118], ["Si", 0.3333, 0.6667, 0.2118], ["Si", 0.3333, 0.1667, 0.2118], ["Si", 0.5, 0.5, 0.2118], ["Si", 0.6667, 0.8333, 0.2118], ["Si", 0.5, 1.0, 0.2118], ["Si", 0.6667, 0.3333, 0.2118], ["Si", 0.8333, 0.6667, 0.2118], ["Si", 0.8333, 0.1667, 0.2118], ["C", 0.1667, 0.6667, 0.2251], ["C", 0.3333, 0.0, 0.2251], ["C", 0.1667, 0.1667, 0.2251], ["C", 0.3333, 0.5, 0.2251], ["C", 0.5, 0.8333, 0.2251], ["C", 0.5, 0.3333, 0.2251], ["C", 0.6667, 0.6667, 0.2251], ["C", 0.8333, 0.0, 0.2251], ["C", 0.6667, 0.1667, 0.2251], ["C", 0.8333, 0.5, 0.2251], ["C", 0.0, 0.8333, 0.2251], ["C", 0.0, 0.3333, 0.2251], ["H", 0.1667, 0.6667, 0.2476], ["H", 0.3333, 0.0, 0.2476], ["H", 0.1667, 0.1667, 0.2476], ["H", 0.3333, 0.5, 0.2476], ["H", 0.5, 0.8333, 0.2476], ["H", 0.5, 0.3333, 0.2476], ["H", 0.6667, 0.6667, 0.2476], ["H", 0.8333, 0.0, 0.2476], ["H", 0.6667, 0.1667, 0.2476], ["H", 0.8333, 0.5, 0.2476], ["H", 0.0, 0.8333, 0.2476], ["H", 0.0, 0.3333, 0.2476], ["P", 0.0531, 0.134, 0.73], ["O", 0.2379, 0.9875, 0.7844], ["O", 0.502, 0.8554, 0.6523], ["P", 0.7849, 0.0481, 0.7587], ["P", 0.0197, 0.2252, 0.9029], ["Be", 0.5063, 0.3021, 0.7452], ["O", 0.6704, 0.8058, 0.9662], ["O", 0.6621, 0.4738, 0.6499], ["O", 0.1231, 0.288, 0.7393], ["O", 0.3804, 0.9489, 0.7432], ["P", 0.2889, 0.6003, 0.7734], ["O", 0.0169, 0.2557, 0.8208], ["O", 0.081, 0.0471, 0.7535], ["O", 0.3078, 0.7426, 0.7833], ["O", 0.4962, 0.1766, 0.9241], ["O", 0.1251, 0.781, 0.9677], ["O", 0.9594, 0.2321, 0.8755], ["P", 0.2156, 0.6079, 0.6883], ["O", 0.0059, 0.5099, 0.6116], ["O", 0.7344, 0.2101, 0.8257], ["Be", 0.882, 0.2627, 0.8075], ["P", 0.5235, 0.0511, 0.7302], ["O", 0.8831, 0.7617, 0.7407], ["Be", 0.1481, 0.3088, 0.8013], ["O", 0.6639, 0.3153, 0.9647], ["O", 0.5734, 0.2119, 0.7323], ["Be", 0.3258, 0.0709, 0.9371], ["Be", 0.0483, 0.0346, 0.9351], ["O", 0.615, 0.2511, 0.8674], ["O", 0.3733, 0.7122, 0.6962], ["Be", 0.4592, 0.9782, 0.6399], ["O", 0.6437, 0.6935, 0.6499], ["O", 0.1666, 0.4502, 0.6939], ["Be", 0.645, 0.842, 0.6401], ["O", 0.5015, 0.0098, 0.6096], ["Be", 0.0832, 0.6133, 0.7343], ["O", 0.5328, 0.5341, 0.9657], ["O", 0.2814, 0.247, 0.6577], ["O", 0.5376, 0.0086, 0.7001], ["O", 0.1467, 0.3426, 0.9666], ["O", 0.5673, 0.4681, 0.7502], ["P", 0.2244, 0.161, 0.8897], ["P", 0.146, 0.8662, 0.6433], ["O", 0.6778, 0.6737, 0.9215], ["O", 0.3188, 0.9171, 0.9348], ["O", 0.1547, 0.8705, 0.6098], ["O", 0.7633, 0.9047, 0.7688], ["Be", 0.262, 0.8637, 0.7682], ["O", 0.1995, 0.5558, 0.7453], ["O", 0.0876, 0.1001, 0.7017], ["O", 0.0155, 0.3448, 0.9237], ["O", 0.385, 0.2469, 0.8852], ["O", 0.7899, 0.9798, 0.6506], ["Be", 0.516, 0.2315, 0.8911], ["Be", 0.0712, 0.5944, 0.6379], ["O", 0.9538, 0.0847, 0.9189], ["Be", 0.8604, 0.5578, 0.8116], ["O", 0.3306, 0.1501, 0.9653], ["O", 0.1934, 0.0695, 0.9185], ["O", 0.3413, 0.6821, 0.6093], ["Be", 0.3604, 0.7201, 0.6393], ["P", 0.6177, 0.1819, 0.9434], ["O", 0.6249, 0.7053, 0.7288], ["O", 0.0102, 0.9938, 0.9653], ["O", 0.5179, 0.1995, 0.6511], ["Be", 0.38, 0.2096, 0.6408], ["O", 0.6568, 0.8393, 0.6077], ["P", 0.5048, 0.5625, 0.7403], ["O", 0.9707, 0.011, 0.6105], ["Be", 0.2175, 0.4354, 0.7241], ["Be", 0.7621, 0.7922, 0.7469], ["O", 0.7089, 0.4364, 0.8263], ["Be", 0.0472, 0.3226, 0.8493], ["P", 0.2283, 0.1141, 0.7733], ["O", 0.8525, 0.1625, 0.6111], ["O", 0.8045, 0.6662, 0.9666], ["P", 0.9358, 0.6725, 0.7565], ["O", 0.8824, 0.0752, 0.7306], ["O", 0.0364, 0.7091, 0.6492], ["O", 0.7969, 0.6579, 0.6114], ["O", 0.1484, 0.6481, 0.9242], ["O", 0.8739, 0.4139, 0.8596], ["O", 0.912, 0.535, 0.7416], ["O", 0.2088, 0.206, 0.795], ["P", 0.0059, 0.336, 0.9556], ["O", 0.1941, 0.352, 0.6105], ["O", 0.6384, 0.0234, 0.7471], ["P", 0.9068, 0.0816, 0.6314], ["O", 0.1158, 0.6524, 0.7018], ["O", 0.8743, 0.6494, 0.786], ["O", 0.9491, 0.4492, 0.809], ["O", 0.5254, 0.5119, 0.6105], ["O", 0.5484, 0.0469, 0.9647], ["O", 0.1262, 0.4966, 0.8504], ["P", 0.0066, 0.5192, 0.8388], ["P", 0.7218, 0.3218, 0.8434], ["O", 0.6739, 0.3344, 0.6099], ["O", 0.9958, 0.4658, 0.9671], ["O", 0.7354, 0.1943, 0.926], ["O", 0.3808, 0.4777, 0.7206], ["O", 0.3465, 0.2061, 0.7525], ["O", 0.4436, 0.6163, 0.766], ["O", 0.8786, 0.1949, 0.9679], ["O", 0.0017, 0.6565, 0.836], ["O", 0.3418, 0.1764, 0.6101], ["O", 0.1074, 0.7534, 0.7542], ["Be", 0.1403, 0.1144, 0.6707], ["O", 0.3013, 0.9128, 0.6522], ["P", 0.227, 0.7629, 0.9445], ["P", 0.677, 0.3201, 0.644], ["P", 0.6719, 0.6705, 0.9518], ["O", 0.125, 0.0812, 0.8669], ["O", 0.3243, 0.7179, 0.9652], ["O", 0.2245, 0.4738, 0.7935], ["P", 0.6587, 0.5901, 0.6312], ["Be", 0.4791, 0.8621, 0.6854], ["O", 0.2115, 0.6159, 0.6548], ["Be", 0.1917, 0.2888, 0.6388], ["O", 0.1883, 0.2871, 0.9011], ["O", 0.0317, 0.1863, 0.65], ["O", 0.8521, 0.1771, 0.7773], ["O", 0.0981, 0.9651, 0.6554]]}, "structure_after_r2scan": {"lattice_angstrom": [[9.228, 5.328, 0.0], [-9.228, 5.328, 0.0], [0.0, 0.0, 47.554]], "sites_fractional": [["Si", 0.0018, 0.5019, 0.5782], ["Si", 0.1651, 0.8373, 0.5764], ["Si", 0.9933, 0.0022, 0.5763], ["Si", 0.1729, 0.3376, 0.5783], ["Si", 0.3338, 0.6707, 0.5764], ["Si", 0.3345, 0.1672, 0.5773], ["Si", 0.5039, 0.5025, 0.5759], ["Si", 0.6609, 0.8334, 0.575], ["Si", 0.5001, 0.0002, 0.5772], ["Si", 0.6674, 0.3325, 0.5758], ["Si", 0.8278, 0.6666, 0.576], ["Si", 0.8358, 0.1668, 0.576], ["C", 0.1646, 0.6688, 0.5635], ["C", 0.3324, 0.0001, 0.5631], ["C", 0.1644, 0.1657, 0.5638], ["C", 0.3362, 0.5025, 0.5637], ["C", 0.4963, 0.8346, 0.5618], ["C", 0.4998, 0.3337, 0.5631], ["C", 0.6654, 0.6672, 0.5619], ["C", 0.8297, 1.0, 0.562], ["C", 0.6681, 0.1668, 0.5635], ["C", 0.8332, 0.5012, 0.5638], ["C", 0.9955, 0.8343, 0.5641], ["C", 0.0022, 0.3348, 0.564], ["Si", 0.1666, 0.6674, 0.5239], ["Si", 0.3336, 0.0, 0.5237], ["Si", 0.1665, 0.1667, 0.524], ["Si", 0.3343, 0.5006, 0.5239], ["Si", 0.4994, 0.8339, 0.5231], ["Si", 0.5002, 0.3335, 0.5235], ["Si", 0.6664, 0.6667, 0.523], ["Si", 0.833, 0.0004, 0.523], ["Si", 0.6672, 0.1665, 0.5237], ["Si", 0.8339, 0.5005, 0.5238], ["Si", 0.9991, 0.8337, 0.5238], ["Si", 0.0011, 0.334, 0.5241], ["C", 0.1667, 0.5, 0.5102], ["C", 0.3333, 0.8333, 0.5102], ["C", 0.1667, 1.0, 0.5102], ["C", 0.3333, 0.3333, 0.5102], ["C", 0.5, 0.6667, 0.5102], ["C", 0.5, 0.1667, 0.5102], ["C", 0.6667, 0.5, 0.5102], ["C", 0.8333, 0.8333, 0.5102], ["C", 0.6667, 1.0, 0.5102], ["C", 0.8333, 0.3333, 0.5102], ["C", 0.0, 0.6667, 0.5102], ["C", 0.0, 0.1667, 0.5102], ["Si", 0.1667, 0.5, 0.4704], ["Si", 0.3333, 0.8333, 0.4704], ["Si", 0.1667, 1.0, 0.4704], ["Si", 0.3333, 0.3333, 0.4704], ["Si", 0.5, 0.6667, 0.4704], ["Si", 0.5, 0.1667, 0.4704], ["Si", 0.6667, 0.5, 0.4704], ["Si", 0.8333, 0.8333, 0.4704], ["Si", 0.6667, 1.0, 0.4704], ["Si", 0.8333, 0.3333, 0.4704], ["Si", 0.0, 0.6667, 0.4704], ["Si", 0.0, 0.1667, 0.4704], ["C", 0.1667, 0.6667, 0.4571], ["C", 0.3333, 0.0, 0.4571], ["C", 0.1667, 0.1667, 0.4571], ["C", 0.3333, 0.5, 0.4571], ["C", 0.5, 0.8333, 0.4571], ["C", 0.5, 0.3333, 0.4571], ["C", 0.6667, 0.6667, 0.4571], ["C", 0.8333, 0.0, 0.4571], ["C", 0.6667, 0.1667, 0.4571], ["C", 0.8333, 0.5, 0.4571], ["C", 0.0, 0.8333, 0.4571], ["C", 0.0, 0.3333, 0.4571], ["Si", 0.1667, 0.6667, 0.4174], ["Si", 0.3333, 0.0, 0.4174], ["Si", 0.1667, 0.1667, 0.4174], ["Si", 0.3333, 0.5, 0.4174], ["Si", 0.5, 0.8333, 0.4174], ["Si", 0.5, 0.3333, 0.4174], ["Si", 0.6667, 0.6667, 0.4174], ["Si", 0.8333, 0.0, 0.4174], ["Si", 0.6667, 0.1667, 0.4174], ["Si", 0.8333, 0.5, 0.4174], ["Si", 0.0, 0.8333, 0.4174], ["Si", 0.0, 0.3333, 0.4174], ["C", 1.0, 0.5, 0.4043], ["C", 0.1667, 0.8333, 0.4043], ["C", 0.0, 0.0, 0.4043], ["C", 0.1667, 0.3333, 0.4043], ["C", 0.3333, 0.6667, 0.4043], ["C", 0.3333, 0.1667, 0.4043], ["C", 0.5, 0.5, 0.4043], ["C", 0.6667, 0.8333, 0.4043], ["C", 0.5, 1.0, 0.4043], ["C", 0.6667, 0.3333, 0.4043], ["C", 0.8333, 0.6667, 0.4043], ["C", 0.8333, 0.1667, 0.4043], ["Si", 1.0, 0.5, 0.3645], ["Si", 0.1667, 0.8333, 0.3645], ["Si", 0.0, 0.0, 0.3645], ["Si", 0.1667, 0.3333, 0.3645], ["Si", 0.3333, 0.6667, 0.3645], ["Si", 0.3333, 0.1667, 0.3645], ["Si", 0.5, 0.5, 0.3645], ["Si", 0.6667, 0.8333, 0.3645], ["Si", 0.5, 1.0, 0.3645], ["Si", 0.6667, 0.3333, 0.3645], ["Si", 0.8333, 0.6667, 0.3645], ["Si", 0.8333, 0.1667, 0.3645], ["C", 0.1667, 0.6667, 0.3512], ["C", 0.3333, 0.0, 0.3512], ["C", 0.1667, 0.1667, 0.3512], ["C", 0.3333, 0.5, 0.3512], ["C", 0.5, 0.8333, 0.3512], ["C", 0.5, 0.3333, 0.3512], ["C", 0.6667, 0.6667, 0.3512], ["C", 0.8333, 0.0, 0.3512], ["C", 0.6667, 0.1667, 0.3512], ["C", 0.8333, 0.5, 0.3512], ["C", 0.0, 0.8333, 0.3512], ["C", 0.0, 0.3333, 0.3512], ["H", 0.1667, 0.6667, 0.3287], ["H", 0.3333, 0.0, 0.3287], ["H", 0.1667, 0.1667, 0.3287], ["H", 0.3333, 0.5, 0.3287], ["H", 0.5, 0.8333, 0.3287], ["H", 0.5, 0.3333, 0.3287], ["H", 0.6667, 0.6667, 0.3287], ["H", 0.8333, 0.0, 0.3287], ["H", 0.6667, 0.1667, 0.3287], ["H", 0.8333, 0.5, 0.3287], ["H", 0.0, 0.8333, 0.3287], ["H", 0.0, 0.3333, 0.3287], ["Si", 0.9996, 0.4962, 0.002], ["Si", 0.1602, 0.8253, 0.0006], ["Si", 0.0028, 0.9975, 0.999], ["Si", 0.1679, 0.3337, 0.0018], ["Si", 0.3321, 0.676, 0.9986], ["Si", 0.331, 0.1608, 0.9982], ["Si", 0.5038, 0.5027, 0.0002], ["Si", 0.6676, 0.8293, 0.0004], ["Si", 0.5077, 0.0072, 0.9989], ["Si", 0.6651, 0.3302, 0.9994], ["Si", 0.8306, 0.6672, 0.0006], ["Si", 0.8391, 0.1675, 0.0025], ["C", 0.1647, 0.6627, 0.0142], ["C", 0.3337, 0.9952, 0.0121], ["C", 0.168, 0.1668, 0.0128], ["C", 0.3354, 0.5051, 0.0112], ["C", 0.5033, 0.837, 0.0118], ["C", 0.499, 0.3319, 0.012], ["C", 0.6664, 0.6657, 0.0151], ["C", 0.8342, 0.9977, 0.0126], ["C", 0.6714, 0.1692, 0.0137], ["C", 0.8324, 0.499, 0.012], ["C", 0.9985, 0.8312, 0.0136], ["C", 0.0026, 0.3334, 0.0156], ["Si", 0.1665, 0.6658, 0.0533], ["Si", 0.3334, 0.9988, 0.0522], ["Si", 0.1669, 0.1664, 0.0526], ["Si", 0.3339, 0.5014, 0.0523], ["Si", 0.5004, 0.8342, 0.0523], ["Si", 0.4996, 0.3329, 0.0523], ["Si", 0.6667, 0.6665, 0.0536], ["Si", 0.8334, 0.9991, 0.0528], ["Si", 0.6671, 0.167, 0.0532], ["Si", 0.8328, 0.4998, 0.0527], ["Si", 0.9996, 0.833, 0.053], ["Si", 0.0005, 0.3334, 0.0542], ["C", 0.1667, 0.5, 0.0661], ["C", 0.3333, 0.8333, 0.0661], ["C", 0.1667, 1.0, 0.0661], ["C", 0.3333, 0.3333, 0.0661], ["C", 0.5, 0.6667, 0.0661], ["C", 0.5, 0.1667, 0.0661], ["C", 0.6667, 0.5, 0.0661], ["C", 0.8333, 0.8333, 0.0661], ["C", 0.6667, 1.0, 0.0661], ["C", 0.8333, 0.3333, 0.0661], ["C", 0.0, 0.6667, 0.0661], ["C", 0.0, 0.1667, 0.0661], ["Si", 0.1667, 0.5, 0.1059], ["Si", 0.3333, 0.8333, 0.1059], ["Si", 0.1667, 1.0, 0.1059], ["Si", 0.3333, 0.3333, 0.1059], ["Si", 0.5, 0.6667, 0.1059], ["Si", 0.5, 0.1667, 0.1059], ["Si", 0.6667, 0.5, 0.1059], ["Si", 0.8333, 0.8333, 0.1059], ["Si", 0.6667, 1.0, 0.1059], ["Si", 0.8333, 0.3333, 0.1059], ["Si", 0.0, 0.6667, 0.1059], ["Si", 0.0, 0.1667, 0.1059], ["C", 0.1667, 0.6667, 0.1192], ["C", 0.3333, 0.0, 0.1192], ["C", 0.1667, 0.1667, 0.1192], ["C", 0.3333, 0.5, 0.1192], ["C", 0.5, 0.8333, 0.1192], ["C", 0.5, 0.3333, 0.1192], ["C", 0.6667, 0.6667, 0.1192], ["C", 0.8333, 0.0, 0.1192], ["C", 0.6667, 0.1667, 0.1192], ["C", 0.8333, 0.5, 0.1192], ["C", 0.0, 0.8333, 0.1192], ["C", 0.0, 0.3333, 0.1192], ["Si", 0.1667, 0.6667, 0.1589], ["Si", 0.3333, 0.0, 0.1589], ["Si", 0.1667, 0.1667, 0.1589], ["Si", 0.3333, 0.5, 0.1589], ["Si", 0.5, 0.8333, 0.1589], ["Si", 0.5, 0.3333, 0.1589], ["Si", 0.6667, 0.6667, 0.1589], ["Si", 0.8333, 0.0, 0.1589], ["Si", 0.6667, 0.1667, 0.1589], ["Si", 0.8333, 0.5, 0.1589], ["Si", 0.0, 0.8333, 0.1589], ["Si", 0.0, 0.3333, 0.1589], ["C", 1.0, 0.5, 0.172], ["C", 0.1667, 0.8333, 0.172], ["C", 0.0, 0.0, 0.172], ["C", 0.1667, 0.3333, 0.172], ["C", 0.3333, 0.6667, 0.172], ["C", 0.3333, 0.1667, 0.172], ["C", 0.5, 0.5, 0.172], ["C", 0.6667, 0.8333, 0.172], ["C", 0.5, 1.0, 0.172], ["C", 0.6667, 0.3333, 0.172], ["C", 0.8333, 0.6667, 0.172], ["C", 0.8333, 0.1667, 0.172], ["Si", 1.0, 0.5, 0.2118], ["Si", 0.1667, 0.8333, 0.2118], ["Si", 0.0, 0.0, 0.2118], ["Si", 0.1667, 0.3333, 0.2118], ["Si", 0.3333, 0.6667, 0.2118], ["Si", 0.3333, 0.1667, 0.2118], ["Si", 0.5, 0.5, 0.2118], ["Si", 0.6667, 0.8333, 0.2118], ["Si", 0.5, 1.0, 0.2118], ["Si", 0.6667, 0.3333, 0.2118], ["Si", 0.8333, 0.6667, 0.2118], ["Si", 0.8333, 0.1667, 0.2118], ["C", 0.1667, 0.6667, 0.2251], ["C", 0.3333, 0.0, 0.2251], ["C", 0.1667, 0.1667, 0.2251], ["C", 0.3333, 0.5, 0.2251], ["C", 0.5, 0.8333, 0.2251], ["C", 0.5, 0.3333, 0.2251], ["C", 0.6667, 0.6667, 0.2251], ["C", 0.8333, 0.0, 0.2251], ["C", 0.6667, 0.1667, 0.2251], ["C", 0.8333, 0.5, 0.2251], ["C", 0.0, 0.8333, 0.2251], ["C", 0.0, 0.3333, 0.2251], ["H", 0.1667, 0.6667, 0.2476], ["H", 0.3333, 0.0, 0.2476], ["H", 0.1667, 0.1667, 0.2476], ["H", 0.3333, 0.5, 0.2476], ["H", 0.5, 0.8333, 0.2476], ["H", 0.5, 0.3333, 0.2476], ["H", 0.6667, 0.6667, 0.2476], ["H", 0.8333, 0.0, 0.2476], ["H", 0.6667, 0.1667, 0.2476], ["H", 0.8333, 0.5, 0.2476], ["H", 0.0, 0.8333, 0.2476], ["H", 0.0, 0.3333, 0.2476], ["P", 0.044, 0.0862, 0.7304], ["O", 0.2115, 0.9234, 0.7865], ["O", 0.488, 0.8216, 0.6529], ["P", 0.7758, 0.9922, 0.7597], ["P", 0.0105, 0.2085, 0.904], ["Be", 0.4965, 0.2466, 0.751], ["O", 0.6668, 0.8017, 0.966], ["O", 0.681, 0.481, 0.65], ["O", 0.1135, 0.2382, 0.7407], ["O", 0.3696, 0.8922, 0.7473], ["P", 0.273, 0.5413, 0.7753], ["O", 0.9948, 0.2052, 0.8226], ["O", 0.0739, 0.9931, 0.7522], ["O", 0.2858, 0.6794, 0.7863], ["O", 0.4914, 0.172, 0.9242], ["O", 0.1255, 0.7784, 0.9674], ["O", 0.9421, 0.2056, 0.877], ["P", 0.2067, 0.5608, 0.6892], ["O", 0.0009, 0.5002, 0.6117], ["O", 0.7108, 0.1746, 0.8245], ["Be", 0.8589, 0.2106, 0.8074], ["P", 0.5115, 0.9966, 0.7342], ["O", 0.8787, 0.7117, 0.7385], ["Be", 0.1241, 0.2473, 0.8024], ["O", 0.6599, 0.3124, 0.9646], ["O", 0.5651, 0.1563, 0.7393], ["Be", 0.3215, 0.0629, 0.9375], ["Be", 0.041, 0.0202, 0.936], ["O", 0.6016, 0.2285, 0.8666], ["O", 0.3623, 0.6727, 0.697], ["Be", 0.445, 0.9323, 0.6381], ["O", 0.6488, 0.6892, 0.6506], ["O", 0.1698, 0.4062, 0.6942], ["Be", 0.6398, 0.8296, 0.64], ["O", 0.5043, 0.0031, 0.6105], ["Be", 0.0711, 0.5552, 0.7358], ["O", 0.5293, 0.5301, 0.9657], ["O", 0.2689, 0.2324, 0.6581], ["O", 0.5202, 0.9653, 0.703], ["O", 0.1451, 0.3397, 0.9666], ["O", 0.5554, 0.4131, 0.7551], ["P", 0.2093, 0.1371, 0.8895], ["P", 0.1465, 0.8508, 0.6434], ["O", 0.6703, 0.6665, 0.9214], ["O", 0.3186, 0.9113, 0.9344], ["O", 0.1526, 0.8529, 0.6102], ["O", 0.7646, 0.8534, 0.7701], ["Be", 0.2467, 0.8057, 0.7709], ["O", 0.1886, 0.5022, 0.7465], ["O", 0.0784, 0.0617, 0.7013], ["O", 0.0131, 0.335, 0.9235], ["O", 0.3685, 0.2183, 0.8834], ["O", 0.7783, 0.9726, 0.6498], ["Be", 0.503, 0.2111, 0.8907], ["Be", 0.0675, 0.5746, 0.6388], ["O", 0.9459, 0.0726, 0.9211], ["Be", 0.8403, 0.5452, 0.8137], ["O", 0.3259, 0.1437, 0.9653], ["O", 0.1837, 0.0535, 0.9188], ["O", 0.3294, 0.675, 0.6096], ["Be", 0.3496, 0.6807, 0.6402], ["P", 0.6143, 0.1796, 0.9434], ["O", 0.6155, 0.6476, 0.7323], ["O", 0.0085, 0.9859, 0.9661], ["O", 0.515, 0.2143, 0.653], ["Be", 0.3716, 0.2031, 0.6411], ["O", 0.6463, 0.8229, 0.6077], ["P", 0.4944, 0.5063, 0.7439], ["O", 0.9651, 0.0055, 0.6108], ["Be", 0.212, 0.3852, 0.7251], ["Be", 0.7576, 0.7389, 0.7481], ["O", 0.6981, 0.4085, 0.8253], ["Be", 0.0324, 0.2838, 0.8505], ["P", 0.2067, 0.0528, 0.7754], ["O", 0.847, 0.1576, 0.611], ["O", 0.8008, 0.6626, 0.9663], ["P", 0.9242, 0.6228, 0.7564], ["O", 0.8729, 0.0248, 0.7316], ["O", 0.0425, 0.6941, 0.6507], ["O", 0.8029, 0.6609, 0.6112], ["O", 0.1476, 0.6416, 0.9244], ["O", 0.8619, 0.379, 0.8572], ["O", 0.8967, 0.4796, 0.7434], ["O", 0.1693, 0.133, 0.7969], ["P", 0.0041, 0.3322, 0.9556], ["O", 0.1922, 0.3438, 0.6114], ["O", 0.6255, 0.9576, 0.7484], ["P", 0.8985, 0.0752, 0.6312], ["O", 0.0983, 0.5921, 0.7031], ["O", 0.8557, 0.6113, 0.785], ["O", 0.944, 0.3949, 0.8068], ["O", 0.5312, 0.5079, 0.6111], ["O", 0.5458, 0.045, 0.9647], ["O", 0.1133, 0.458, 0.8491], ["P", 0.9937, 0.4737, 0.8355], ["P", 0.7065, 0.2904, 0.8424], ["O", 0.668, 0.3308, 0.61], ["O", 0.9938, 0.4623, 0.9668], ["O", 0.7321, 0.1934, 0.9259], ["O", 0.3739, 0.4229, 0.7236], ["O", 0.3372, 0.1545, 0.7583], ["O", 0.4308, 0.564, 0.7686], ["O", 0.8761, 0.1921, 0.9679], ["O", 0.9908, 0.6129, 0.8317], ["O", 0.3393, 0.1678, 0.6104], ["O", 0.0943, 0.6961, 0.7556], ["Be", 0.1365, 0.0936, 0.6708], ["O", 0.3023, 0.9009, 0.6525], ["P", 0.2264, 0.7578, 0.9444], ["P", 0.6691, 0.3215, 0.6435], ["P", 0.6673, 0.6659, 0.9517], ["O", 0.1048, 0.0541, 0.8676], ["O", 0.3233, 0.7143, 0.9652], ["O", 0.2098, 0.41, 0.7942], ["P", 0.6667, 0.5917, 0.6308], ["Be", 0.4631, 0.8253, 0.6863], ["O", 0.201, 0.5756, 0.6557], ["Be", 0.1795, 0.2784, 0.6401], ["O", 0.178, 0.2682, 0.9002], ["O", 0.0196, 0.1785, 0.6504], ["O", 0.8367, 0.1209, 0.7784], ["O", 0.0963, 0.9497, 0.6544]]}, "definitions": "The barrier for holes is the channel's valence edge less the insulator's, and that for electrons is the insulator's conduction edge less the channel's. By our own rule, the glass's valence edge passes over one filled level for every 20 anions, which in oxides usually puts it 0.2 to 0.7 eV under the highest, and with nitrogen can put it further. Its conduction edge passes over up to as many empty levels that are spread over fewer than ten atoms.", "run_times": ["r²SCAN and HSE06 on the channel's crystal (8 atoms): 8 s on 16 vCPUs (Intel Xeon).", "melt, quench and vibrations of the glass with PET-MAD, 6 runs (121 atoms): 2,097 to 3,179 s each on 4 vCPUs (AMD EPYC).", "r²SCAN relaxation of the glass in the DFT code, 6 runs (121 atoms): 246 to 462 s each on 16 vCPUs (Intel Xeon).", "levels of the glass in the DFT code, once with HSE06 and twice with dielectric-dependent PBE0, 6 runs (121 atoms): 298 to 713 s each on 16 vCPUs (Intel Xeon).", "melt and quench of the insulator on the channel with PET-MAD, 10 runs (290 atoms): 1,028 to 1,959 s each on 16 vCPUs (AMD EPYC, Intel Xeon).", "r²SCAN relaxation of the stack in the DFT code, 10 runs (386 atoms): 204 to 654 s each on 16 vCPUs (Intel Xeon)."]}